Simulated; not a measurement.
{"material": "amorphous Si₇₄La₂₆ oxide", "family": "optical oxide films and glasses", "design": {"base": "Si", "second": "La", "second_percent": 26, "third": null, "third_percent": 0, "fourth": null, "fourth_percent": 0}, "nominal_atomic_percent": {"La": 9.06, "O": 65.16, "Si": 25.78}, "method": "One cell of this glass, which learned potentials quenched from the melt and DFT then relaxed. One cell's values scatter about the glass's. Springs kept the hot anions from pairing. So fast a quench leaves more disorder than a real glass has, and the composition may really crystallise or unmix. VASP then calculated the cells in r²SCAN+rVV10 at one k-point, without spin. A cell counts as relaxed if no force is over 0.15 eV/Å. A learned potential proposes how the ions follow a strain or a field, and directions in which it slides are pinned. That can leave one cell's modulus a fifth too high. The moduli are Voigt's averages, an upper bound. Neighbours are counted within 1.32 times the cation's usual distance to its three nearest anions, and their means are over the cations. The mean bond length averages each kind of bond's median. The formation energy is from the elements' crystals and molecules, whose runs had their own cutoff and k-meshes, with no correction. The electrons' responses are plain r²SCAN's. The spectrum is of independent electrons on a finer mesh, with the empty bands raised by HSE06's shift. Tauc's line is fitted where α is 30,000 to 200,000 per cm, and no gap is given where it ends well below the cells' lowest transitions. The index is at 633 nm, from ε∞ in a finite field, with that spectrum's dispersion.", "check_against_measurements": {"summary": "Against measurements on dense films and bulk glasses of oxides and oxynitrides, this method's mean error, and its root-mean-square error in a change, were: density 1% low and 5% (45 cases); Young's modulus 18% low and 21% (29 cases); index 1% high and 3% (34 cases); dielectric constant κ 3% low and 37% (76 cases); Tauc gap 13% low and 23% (31 cases, and 1 with no value). Over amorphous materials of all sorts, they were 1% high and 2% for 50 bond lengths, and 1% high and 13% for 53 coordination numbers. No formation energy or thermal conductivity was compared.", "properties": {"density": {"bar": "met", "least_change_taken_as_resolved": "12%"}, "Young's modulus": {"bar": "missed, with an error in a change of 21% (23% among films), against a bar of 11% and 64% for predicting no change", "least_change_taken_as_resolved": "26%"}, "refractive index": {"bar": "missed, with an error in a change of 4.1% among films, against a bar of 3.5% and 19% for predicting no change", "least_change_taken_as_resolved": "7%"}, "dielectric constant κ": {"bar": "missed, with an error in a change of 37% (45% among films), against a bar of 15% and 90% for predicting no change", "least_change_taken_as_resolved": "57%"}, "Tauc gap": {"bar": "missed, with an error in a change of 23%, against a bar of 9% and 39% for predicting no change", "least_change_taken_as_resolved": "26%"}, "mean bond length": {"bar": "missed, with an error in a change of 2.7% among films, against a bar of 2% and 22% for predicting no change", "least_change_taken_as_resolved": "4%"}, "mean coordination number": {"bar": "missed, with an error in a change of 13% (15% among films), against a bar of 10% and 69% for predicting no change", "least_change_taken_as_resolved": "17%"}}}, "atoms_in_the_cell": {"La": 10, "O": 67, "Si": 26}, "density_g_per_cm3": 3.542, "youngs_modulus_gpa": 67.896, "mean_coordination": 4.806, "mean_bond_length_angstrom": 1.987, "formation_energy_ev_per_atom": -3.191, "bulk_modulus_gpa": 43.799, "shear_modulus_gpa": 27.341, "failures": [], "structure_from_the_learned_potential": {"cubic_cell_side_angstrom": 11.44, "positions_angstrom": {"La": [[3.382, 1.236, 3.044], [4.856, 5.158, 1.235], [7.733, 7.522, 11.299], [5.158, 4.274, 5.515], [1.791, 2.467, 6.477], [8.276, 11.221, 0.504], [10.905, 1.48, 3.572], [5.339, 5.514, 8.928], [2.494, 8.106, 3.024], [10.681, 5.833, 4.434]], "O": [[11.134, 7.996, 3.367], [1.403, 2.781, 4.054], [10.448, 2.998, 1.373], [7.675, 3.947, 9.303], [8.104, 3.516, 6.767], [4.101, 9.305, 1.788], [10.573, 10.341, 4.508], [10.376, 4.451, 9.499], [6.025, 6.261, 10.906], [0.959, 9.718, 6.586], [6.379, 8.287, 3.491], [9.214, 1.229, 6.22], [9.432, 2.376, 10.557], [2.131, 10.12, 9.021], [7.955, 3.559, 2.268], [11.307, 9.504, 10.073], [5.551, 5.692, 3.66], [6.502, 10.607, 2.342], [3.443, 7.42, 4.893], [2.002, 7.92, 10.523], [7.302, 2.398, 4.595], [7.914, 6.555, 4.536], [3.564, 3.777, 3.045], [1.362, 4.489, 8.53], [1.649, 10.287, 0.227], [5.96, 1.937, 2.416], [5.678, 3.293, 7.802], [4.673, 0.307, 0.937], [8.642, 6.764, 9.284], [8.794, 9.705, 10.311], [2.844, 4.227, 5.501], [0.913, 5.574, 10.953], [8.768, 9.324, 2.773], [6.304, 9.643, 0.098], [0.103, 4.456, 6.323], [4.217, 11.059, 4.336], [1.643, 10.12, 3.981], [9.97, 11.379, 8.57], [7.747, 1.491, 8.351], [10.921, 10.279, 1.879], [0.672, 0.676, 5.493], [10.981, 0.631, 0.129], [8.605, 1.059, 2.66], [4.069, 5.99, 7.084], [6.898, 1.404, 11.402], [3.05, 11.201, 6.875], [11.126, 6.473, 8.197], [7.428, 10.363, 4.787], [2.82, 6.518, 1.204], [4.061, 1.759, 5.712], [7.204, 6.419, 1.854], [1.406, 5.495, 3.601], [3.464, 5.601, 10.329], [9.9, 8.769, 8.049], [5.558, 10.828, 6.576], [9.772, 3.246, 4.604], [1.266, 0.82, 2.0], [1.587, 6.594, 6.592], [9.13, 6.802, 6.628], [6.905, 8.368, 6.394], [0.638, 2.925, 10.641], [7.976, 10.548, 7.303], [9.938, 5.385, 2.408], [3.244, 8.508, 7.293], [4.71, 2.98, 0.369], [6.63, 5.796, 6.759], [8.8, 4.739, 0.12]], "Si": [[7.252, 9.627, 3.382], [10.389, 9.375, 3.176], [0.68, 10.509, 5.182], [3.136, 7.105, 6.418], [8.761, 0.463, 7.608], [4.296, 0.13, 5.842], [0.508, 4.413, 9.933], [6.767, 6.697, 3.352], [8.646, 2.632, 5.545], [10.821, 2.236, 11.396], [9.017, 3.932, 10.179], [7.48, 2.168, 2.967], [2.274, 4.202, 3.943], [6.9, 9.984, 6.266], [0.691, 5.51, 7.37], [9.667, 7.168, 8.141], [2.337, 6.417, 11.11], [2.357, 9.834, 7.441], [9.274, 4.23, 1.607], [7.572, 6.887, 6.128], [0.592, 11.167, 1.059], [5.279, 10.18, 1.225], [5.568, 1.713, 0.765], [9.969, 9.849, 9.23], [1.45, 9.402, 10.297], [7.218, 2.996, 8.046]]}}, "structure_relaxed_by_dft": {"cubic_cell_side_angstrom": 11.437, "positions_angstrom": {"La": [[3.385, 1.263, 3.043], [4.863, 5.155, 1.244], [7.719, 7.539, 11.277], [5.148, 4.269, 5.489], [1.774, 2.467, 6.489], [8.283, 11.22, 0.517], [10.891, 1.469, 3.57], [5.315, 5.471, 8.928], [2.476, 8.105, 3.016], [10.67, 5.833, 4.447]], "O": [[11.098, 7.994, 3.352], [1.403, 2.778, 4.049], [10.416, 2.973, 1.378], [7.669, 3.944, 9.304], [8.149, 3.528, 6.78], [4.09, 9.298, 1.761], [10.553, 10.327, 4.527], [10.374, 4.445, 9.495], [6.016, 6.258, 10.891], [0.941, 9.716, 6.615], [6.372, 8.292, 3.485], [9.205, 1.221, 6.19], [9.433, 2.36, 10.537], [2.174, 10.103, 9.028], [7.93, 3.567, 2.281], [11.324, 9.501, 10.037], [5.589, 5.683, 3.635], [6.477, 10.626, 2.349], [3.443, 7.396, 4.869], [2.001, 7.907, 10.53], [7.28, 2.419, 4.611], [7.933, 6.579, 4.531], [3.576, 3.793, 3.072], [1.368, 4.489, 8.545], [1.636, 10.269, 0.239], [5.942, 1.942, 2.421], [5.693, 3.286, 7.771], [4.669, 0.313, 0.92], [8.647, 6.767, 9.287], [8.819, 9.727, 10.304], [2.825, 4.231, 5.515], [0.899, 5.58, 10.97], [8.747, 9.347, 2.757], [6.331, 9.64, 0.115], [0.096, 4.45, 6.342], [4.226, 11.076, 4.315], [1.63, 10.094, 4.008], [10.001, 11.383, 8.531], [7.755, 1.489, 8.337], [10.903, 10.292, 1.89], [0.654, 0.675, 5.502], [10.983, 0.622, 0.123], [8.591, 1.059, 2.685], [4.072, 5.984, 7.08], [6.92, 1.419, 11.425], [3.044, 11.193, 6.851], [11.138, 6.48, 8.213], [7.427, 10.366, 4.79], [2.838, 6.508, 1.21], [4.06, 1.765, 5.703], [7.266, 6.446, 1.85], [1.396, 5.498, 3.609], [3.446, 5.581, 10.318], [9.896, 8.769, 8.031], [5.552, 10.821, 6.568], [9.767, 3.249, 4.587], [1.266, 0.819, 2.009], [1.588, 6.589, 6.592], [9.132, 6.781, 6.634], [6.91, 8.358, 6.402], [0.641, 2.929, 10.663], [7.973, 10.54, 7.312], [9.946, 5.362, 2.425], [3.249, 8.505, 7.262], [4.714, 2.992, 0.367], [6.627, 5.773, 6.731], [8.794, 4.721, 0.125]], "Si": [[7.232, 9.643, 3.38], [10.364, 9.384, 3.18], [0.664, 10.503, 5.204], [3.139, 7.098, 6.4], [8.766, 0.46, 7.588], [4.297, 0.134, 5.831], [0.507, 4.414, 9.945], [6.793, 6.711, 3.338], [8.645, 2.639, 5.542], [10.81, 2.227, 11.395], [9.013, 3.921, 10.177], [7.462, 2.171, 2.979], [2.264, 4.205, 3.953], [6.898, 9.976, 6.27], [0.697, 5.509, 7.383], [9.674, 7.166, 8.141], [2.333, 6.406, 11.116], [2.362, 9.831, 7.437], [9.258, 4.222, 1.619], [7.575, 6.879, 6.128], [0.589, 11.164, 1.067], [5.273, 10.186, 1.22], [5.569, 1.718, 0.759], [9.983, 9.857, 9.206], [1.464, 9.392, 10.294], [7.233, 2.997, 8.035]]}}, "run_times": ["melt and quench on the learned potential PET-MAD-S 1.6 (with VASP's single points, to correct its pressure), 5 runs (98 to 103 atoms): 3,770 to 8,505 s each on 4 vCPUs (AMD EPYC, Intel Xeon).", "r²SCAN+rVV10 relaxation in VASP, 6 runs (98 to 103 atoms): 391 to 676 s each on 16 vCPUs (AMD EPYC, Intel Xeon).", "r²SCAN response to a field in VASP, 4 runs (98 to 103 atoms): 1,126 to 3,069 s each on 16 vCPUs (AMD EPYC, Intel Xeon).", "r²SCAN+rVV10 force constants in VASP, 4 runs (98 to 103 atoms): 699 to 995 s each on 16 vCPUs (AMD EPYC, Intel Xeon).", "r²SCAN+rVV10 elastic constants in VASP, 6 runs (98 to 103 atoms): 903 to 1,822 s each on 16 vCPUs (AMD EPYC).", "HSE06 levels in VASP, 4 runs (98 to 103 atoms): 127 to 337 s each on 16 vCPUs (AMD EPYC, Intel Xeon).", "r²SCAN optical spectrum in VASP, 4 runs (98 to 103 atoms): 666 to 928 s each on 16 vCPUs (AMD EPYC, Intel Xeon).", "r²SCAN response to a field in VASP (again, by damped steps, as the Born charges had missed their sum rule), 3 runs (98 to 103 atoms): 1,337 to 2,629 s each on 16 vCPUs (AMD EPYC, Intel Xeon).", "melt and quench on the learned potential PET-MAD-S 1.6 (98 atoms): 5,393 s on 4 vCPUs (AMD EPYC)."]}